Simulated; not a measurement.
{"material": "amorphous SiO₂/largely crystalline HfO₂ with an oxide layer of 50% B and 50% Zr", "family": "dipole layers between amorphous silica and largely crystalline hafnia", "design": {"dopant": "B", "codopant": "Zr", "share": 50}, "added_cations_1e14_per_cm2": {"B": 3.63, "Zr": 3.63}, "method": "Learned potentials made this structure. NEP89 quenched the two films, and PET-MAD relaxed them, and then, with every mass set to 25 u, melted the middle of the stack at 5000 K, held it at 3200 K for 4.5 ps, cooled it to 1400 K in 9 ps and then to 100 K, and relaxed it. r²SCAN at 500 eV (PAW, Γ point, dipole correction) then relaxed it for up to 12 steps, towards 0.12 eV/Å. Atoms tagged 0 stayed where the potentials put them, and those tagged 2 moved as one body. The undoped stacks' and crystalline oxides' values were calculated beforehand in the DFT code, with the same PAW files. A threshold shift is the vacuum step of a blank, which is the same stack with a layer of HfO₂, less this stack's.", "check_against_measurements": "This method missed its check: for six elements, differences between mean shifts were 0.32 V off, where 0.25 was allowed and predicting no change gives 0.44. That supports a large change's direction, and not its size. The other quantities are unchecked. No measured shift was compared for B. No measured shift was compared for Zr.", "limits": "There is no silicon channel, gate metal or fixed charge, and the layer was put at the interface by hand. The potentials have no explicit long-range electrostatics. PET-MAD's energies favour large dipoles more than r²SCAN's do, so it probably exaggerates differences between layers. The slab's free faces can set its gap. The melt's height is fixed by an assumed volume for each oxide, which the added thickness mostly repeats.", "note": "This is one small glass. Its step scatters from glass to glass by 0.6 to 1.2 V, depending on the layer, so only the mean of many is a prediction. A state's shares are as the DFT code divides it among the atoms, and another division would give other shares.", "zero_of_the_shifts": "The blank only adds HfO₂ to HfO₂, which should shift nothing, yet its vacuum step lies 0.26 ± 0.05 V from that of the stack with no layer, for an unknown cause. So the zero of these shifts is unsure by about that much, and those from the blank were mostly more negative than the measured ones. This layer's mean shift is negative from the blank and positive from the stack with no layer, so the calculation doesn't show which way it moves a threshold.", "threshold_shift_of_all_cells_V": {"mean": -0.126, "standard_error": 0.064, "cells": 127, "mean_from_the_stack_with_no_layer": 0.138}, "r2SCAN": {"vacuum_step_hafnia_less_silica_eV": -1.7, "slab_gap_eV": 3.877, "highest_filled_state_shares": {"Si": 0.0, "O": 0.94, "Hf": 0.05, "Zr": 0.0, "B": 0.0}, "lowest_empty_state_shares": {"Si": 0.01, "O": 0.32, "Hf": 0.11, "Zr": 0.55, "B": 0.01}, "threshold_shift_V": 0.459, "largest_force_left_eV_per_angstrom": 0.115, "dopants": {"B": {"effective_coordination_number": 3.18, "oxygen_bond_angstrom": 1.395, "share_of_its_oxygens_on_Si": 0.31, "share_of_its_oxygens_on_Hf": 0.46}, "Zr": {"effective_coordination_number": 4.59, "oxygen_bond_angstrom": 2.027, "share_of_its_oxygens_on_Si": 0.27, "share_of_its_oxygens_on_Hf": 0.47}}, "Si_O_Si_bridges": 43, "oxygens_on_one_Si": 10, "O_O_bonds": 0}, "structure_from_the_learned_potentials": {"cell_angstrom": [10.5, 10.5, 29.0], "elements": "Si Si O O O O Si Si O Si Si Si O O Si O O O O O Si Si Si O Si Si O O Si Si O Si O O O O O Si Si O O O O O O O O O O O Si O Si O O O Si O O O Si O O O O O O O O Si Si O O O O O Hf Hf Hf O O O Hf O O O O O Hf O Hf O Hf O O O O Hf O O Hf O Hf Hf Hf O O Hf Hf O Hf O O O O O Hf O O O O O Hf Hf Hf O Hf O Hf O O O O O O Hf O O O O O Hf O Hf Zr O Zr O B O O Zr O O B O Zr O O O O O B O O B", "tags": "1110111010001000001010101001111100010000111001100100101001011110011001011121111112121222212121211222122211121122221211122121211222111122222211211111111111111111111111", "positions_angstrom": [[1.826, 0.445, 12.373], [8.149, 1.024, 9.259], [2.215, 5.795, 9.655], [2.651, 1.291, 7.278], [2.306, 10.07, 13.604], [8.252, 9.682, 12.15], [4.478, 7.907, 12.379], [8.625, 1.405, 6.169], [7.632, 6.963, 12.463], [2.862, 2.906, 7.209], [1.826, 6.92, 8.562], [10.411, 3.842, 6.119], [7.093, 4.903, 13.793], [6.499, 3.457, 7.442], [7.624, 4.631, 7.486], [4.256, 3.054, 6.288], [7.015, 5.874, 6.662], [8.949, 10.359, 5.746], [3.634, 8.111, 13.716], [7.37, 8.236, 5.621], [9.692, 10.02, 11.466], [3.783, 0.12, 7.316], [2.537, 4.263, 10.058], [3.461, 9.398, 6.285], [7.284, 8.445, 11.821], [7.291, 8.768, 8.827], [8.755, 1.414, 7.812], [9.106, 3.949, 11.12], [10.478, 4.588, 11.65], [7.736, 3.927, 10.311], [10.471, 7.546, 13.348], [3.1, 4.336, 15.495], [2.096, 7.242, 5.416], [6.136, 8.044, 7.937], [7.091, 1.838, 5.683], [9.46, 6.286, 15.663], [9.135, 4.276, 7.032], [0.604, 6.722, 5.903], [6.324, 7.329, 6.473], [3.176, 3.6, 8.667], [2.411, 1.934, 12.545], [0.186, 0.421, 12.369], [7.479, 2.359, 9.933], [7.843, 4.937, 9.05], [9.776, 2.42, 5.537], [7.368, 8.053, 10.247], [1.692, 8.368, 9.288], [1.421, 3.504, 6.702], [3.222, 7.095, 7.738], [1.11, 3.826, 10.757], [3.409, 7.758, 6.26], [8.639, 8.682, 7.868], [6.559, 5.722, 12.44], [4.869, 7.239, 5.752], [3.725, 8.231, 10.966], [10.0, 7.893, 5.638], [8.78, 8.806, 6.219], [2.288, 10.406, 10.91], [7.026, 10.352, 9.075], [6.616, 4.602, 11.281], [3.394, 3.198, 12.75], [4.855, 2.736, 13.345], [3.562, 3.962, 11.299], [5.224, 0.85, 7.092], [3.758, 9.966, 8.777], [10.353, 4.33, 13.264], [2.733, 4.149, 13.907], [0.204, 5.249, 5.282], [0.657, 6.54, 7.52], [2.896, 9.24, 9.971], [5.748, 2.313, 6.57], [9.363, 0.391, 10.136], [8.674, 9.253, 14.772], [6.224, 2.409, 19.904], [7.93, 2.46, 23.712], [5.756, 0.165, 18.023], [7.558, 6.045, 18.549], [5.05, 4.111, 19.617], [4.696, 7.702, 19.59], [3.752, 5.722, 19.325], [5.918, 2.136, 16.469], [2.68, 5.965, 23.706], [10.153, 7.844, 19.544], [10.371, 2.463, 23.655], [0.084, 9.848, 16.567], [7.932, 5.959, 23.707], [2.673, 9.464, 23.71], [10.325, 7.716, 21.698], [9.076, 7.712, 23.285], [3.377, 7.82, 17.932], [6.489, 9.46, 22.185], [0.958, 2.385, 20.048], [9.077, 0.709, 23.287], [8.804, 4.436, 17.964], [7.602, 4.207, 21.895], [6.162, 7.595, 18.223], [8.986, 6.007, 19.938], [3.823, 0.712, 23.285], [5.075, 0.71, 21.7], [7.604, 0.708, 21.899], [2.103, 2.36, 18.112], [5.076, 7.71, 21.698], [3.823, 7.713, 23.282], [3.826, 4.212, 23.287], [10.036, 0.757, 19.71], [6.224, 9.415, 20.079], [8.61, 0.591, 17.437], [1.24, 5.965, 22.179], [7.346, 9.3, 18.338], [6.228, 5.896, 20.116], [6.49, 5.959, 22.184], [7.603, 7.712, 21.897], [5.075, 4.211, 21.702], [10.327, 0.712, 21.699], [0.84, 9.546, 19.966], [10.372, 5.964, 23.652], [2.125, 6.097, 18.132], [3.699, 9.391, 19.995], [3.695, 2.587, 19.34], [2.353, 7.716, 21.891], [2.354, 0.715, 21.894], [2.991, 0.475, 17.972], [6.488, 2.458, 22.185], [7.608, 2.785, 17.846], [1.237, 9.465, 22.18], [2.789, 2.966, 16.347], [4.596, 0.563, 19.615], [10.367, 9.465, 23.654], [1.24, 2.464, 22.182], [2.678, 2.464, 23.711], [8.857, 9.603, 19.69], [5.815, 8.852, 12.34], [0.988, 6.088, 19.976], [4.73, 4.566, 15.526], [5.114, 9.46, 23.652], [9.076, 4.209, 23.282], [5.12, 2.46, 23.659], [5.122, 5.964, 23.658], [7.925, 9.461, 23.718], [2.354, 4.214, 21.895], [1.145, 4.218, 18.21], [10.142, 4.249, 19.57], [10.326, 4.21, 21.697], [2.22, 9.234, 17.172], [6.028, 3.326, 14.853], [0.046, 6.193, 11.383], [9.004, 4.752, 14.638], [0.31, 1.288, 17.784], [7.492, 9.768, 15.119], [8.078, 3.32, 15.709], [2.381, 5.566, 16.223], [10.228, 8.096, 15.225], [8.894, 2.468, 19.478], [6.811, 9.226, 16.232], [9.953, 0.402, 17.116], [6.754, 0.298, 14.571], [5.349, 0.196, 16.048], [0.839, 7.673, 17.825], [3.628, 9.739, 15.604], [10.311, 8.533, 11.191], [1.788, 8.424, 15.294], [5.076, 6.364, 12.439], [10.445, 7.422, 11.999], [6.304, 4.36, 18.035], [8.673, 7.714, 18.044], [2.834, 9.053, 14.435]]}, "structure_after_r2SCAN": {"cell_angstrom": [10.5, 10.5, 29.0], "elements": "Si Si O O O O Si Si O Si Si Si O O Si O O O O O Si Si Si O Si Si O O Si Si O Si O O O O O Si Si O O O O O O O O O O O Si O Si O O O Si O O O Si O O O O O O O O Si Si O O O O O Hf Hf Hf O O O Hf O O O O O Hf O Hf O Hf O O O O Hf O O Hf O Hf Hf Hf O O Hf Hf O Hf O O O O O Hf O O O O O Hf Hf Hf O Hf O Hf O O O O O O Hf O O O O O Hf O Hf Zr O Zr O B O O Zr O O B O Zr O O O O O B O O B", "tags": "1110111010001000001010101001111100010000111001100100101001011110011001011121111112121222212121211222122211121122221211122121211222111122222211211111111111111111111111", "positions_angstrom": [[1.798, 0.469, 12.301], [8.152, 1.023, 9.258], [2.229, 5.81, 9.653], [2.651, 1.291, 7.278], [2.398, 10.137, 13.5], [8.208, 9.709, 12.09], [4.467, 7.901, 12.35], [8.625, 1.405, 6.169], [7.632, 6.983, 12.446], [2.862, 2.906, 7.209], [1.826, 6.92, 8.562], [10.411, 3.842, 6.119], [7.183, 4.852, 13.682], [6.499, 3.457, 7.442], [7.624, 4.631, 7.486], [4.256, 3.054, 6.288], [7.015, 5.874, 6.662], [8.949, 10.359, 5.746], [3.594, 8.098, 13.668], [7.37, 8.236, 5.621], [9.674, 10.022, 11.454], [3.783, 0.12, 7.316], [2.535, 4.272, 10.025], [3.461, 9.398, 6.285], [7.26, 8.451, 11.799], [7.291, 8.768, 8.827], [8.755, 1.414, 7.812], [9.086, 3.98, 11.154], [10.494, 4.601, 11.622], [7.734, 3.931, 10.308], [10.436, 7.524, 13.346], [3.286, 4.383, 15.246], [2.096, 7.242, 5.416], [6.136, 8.044, 7.937], [7.091, 1.838, 5.683], [9.285, 6.33, 15.57], [9.135, 4.276, 7.032], [0.604, 6.722, 5.903], [6.324, 7.329, 6.473], [3.176, 3.6, 8.667], [2.338, 1.972, 12.431], [0.164, 0.41, 12.373], [7.494, 2.359, 9.939], [7.843, 4.937, 9.05], [9.776, 2.42, 5.537], [7.343, 8.036, 10.235], [1.674, 8.368, 9.273], [1.421, 3.504, 6.702], [3.222, 7.095, 7.738], [1.099, 3.84, 10.699], [3.409, 7.758, 6.26], [8.639, 8.682, 7.868], [6.576, 5.732, 12.401], [4.869, 7.239, 5.752], [3.725, 8.245, 10.938], [10.0, 7.893, 5.638], [8.78, 8.806, 6.219], [2.228, 10.414, 10.84], [7.026, 10.352, 9.075], [6.584, 4.616, 11.232], [3.409, 3.152, 12.618], [4.827, 2.57, 13.202], [3.604, 3.934, 11.198], [5.224, 0.85, 7.092], [3.758, 9.966, 8.777], [10.442, 4.331, 13.235], [2.807, 4.203, 13.704], [0.204, 5.249, 5.282], [0.657, 6.54, 7.52], [2.878, 9.241, 9.949], [5.748, 2.313, 6.57], [9.378, 0.396, 10.118], [8.803, 9.484, 14.622], [6.296, 2.451, 19.512], [8.025, 2.51, 23.37], [5.696, 0.122, 17.744], [7.617, 6.1, 18.157], [5.118, 4.201, 19.276], [4.785, 7.787, 19.279], [3.835, 5.776, 19.036], [5.9, 2.156, 16.308], [2.775, 6.015, 23.364], [10.187, 7.9, 19.198], [10.467, 2.513, 23.313], [0.061, 9.905, 16.526], [8.027, 6.009, 23.365], [2.768, 9.514, 23.368], [10.42, 7.766, 21.356], [9.172, 7.762, 22.943], [3.344, 7.91, 17.77], [6.585, 9.51, 21.843], [1.033, 2.435, 19.721], [9.172, 0.759, 22.945], [8.852, 4.437, 17.664], [7.698, 4.257, 21.553], [6.208, 7.647, 17.859], [9.056, 6.084, 19.556], [3.919, 0.761, 22.943], [5.171, 0.76, 21.358], [7.7, 0.758, 21.557], [2.144, 2.462, 17.811], [5.171, 7.759, 21.356], [3.919, 7.763, 22.94], [3.921, 4.262, 22.945], [10.104, 0.824, 19.376], [6.326, 9.4, 19.766], [8.594, 0.706, 17.187], [1.335, 6.015, 21.837], [7.388, 9.363, 18.029], [6.34, 5.961, 19.771], [6.585, 6.009, 21.842], [7.699, 7.762, 21.555], [5.171, 4.261, 21.36], [10.422, 0.761, 21.357], [0.95, 9.592, 19.496], [10.468, 6.014, 23.31], [2.206, 6.145, 17.858], [3.792, 9.475, 19.756], [3.739, 2.702, 19.052], [2.449, 7.766, 21.549], [2.45, 0.765, 21.552], [2.947, 0.578, 17.803], [6.584, 2.507, 21.843], [7.62, 2.796, 17.623], [1.332, 9.515, 21.838], [2.917, 3.028, 16.093], [4.58, 0.674, 19.306], [10.463, 9.515, 23.312], [1.336, 2.514, 21.84], [2.774, 2.514, 23.369], [8.93, 9.671, 19.387], [5.799, 8.86, 12.346], [1.062, 6.148, 19.673], [4.914, 4.513, 15.2], [5.21, 9.51, 23.31], [9.172, 4.259, 22.94], [5.216, 2.51, 23.317], [5.218, 6.014, 23.316], [8.02, 9.511, 23.376], [2.45, 4.264, 21.553], [1.173, 4.304, 17.882], [10.186, 4.307, 19.239], [10.422, 4.26, 21.355], [2.171, 9.324, 17.065], [6.151, 3.168, 14.579], [0.044, 6.204, 11.355], [9.064, 4.712, 14.584], [0.282, 1.528, 17.393], [7.592, 9.983, 14.888], [8.132, 3.204, 15.52], [2.634, 5.637, 15.997], [10.182, 8.131, 15.218], [8.959, 2.515, 19.246], [6.854, 9.348, 15.921], [9.943, 0.555, 16.86], [6.852, 0.54, 14.375], [5.347, 0.248, 15.784], [0.808, 7.625, 17.458], [3.611, 9.759, 15.513], [10.282, 8.533, 11.192], [1.728, 8.524, 15.181], [5.089, 6.369, 12.42], [10.427, 7.418, 11.995], [6.354, 4.442, 17.701], [8.72, 7.821, 17.697], [2.818, 9.09, 14.349]]}, "run_times": ["melt and quench of 2 cells with the learned potential PET-MAD, 64 runs (166 atoms): 2,030 to 6,661 s each on 4 vCPUs (AMD EPYC, Intel Xeon).", "r²SCAN relaxation, 127 runs (166 atoms): 93 to 760 s each on 16 vCPUs (AMD EPYC, Intel Xeon).", "HSE06 single point, 4 runs (166 atoms): 392 to 608 s each on 16 vCPUs (AMD EPYC)."]}